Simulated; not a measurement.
{"formula": "Zn3TeS2", "space_group": "Cc", "property": "point defect", "of": {"defect": "F on Te's site"}, "method": {"name": "r²SCAN supercell at one k-point, searched from several starting structures in PBEsol, corrected for its size, and set against HSE06's band edges", "program": "VASP 6.6.1, with our DFT code for the band edges and the permittivity, and pydefect 0.10.1 for the correction"}, "notes": ["Charges from +1 to −1 were calculated, in a supercell of 48 atoms whose images lie 10.5 Å apart. There, at one mean-value k-point, away from Γ, VASP relaxed eleven defect structures with PBEsol, and then, with r²SCAN, the best at each charge that the defect held. A relaxation stops, often at its first step in the second functional, once it is predicted to gain under 4 meV more in the first or 8 meV in the second, and that gain is counted. One that runs out of steps may have up to 50 meV left. The size correction (after Kumagai and Oba) uses a static permittivity of 9.6 to 9.7 by axis.", "The remaining notes are on the crystal's structure and ground state.", "The gap in r²SCAN is typically 20 to 30% too narrow, by our tests."], "caution": "Some of these results are doubtful; see the notes after them.", "values": {"host_band_gap_eV": 2.58, "stable_charges": [1, -1], "transition_levels": [{"charges": "+1/-1", "above_valence_band_eV": 1.84, "below_conduction_band_eV": 0.73}], "formation_energy_with_fermi_level_at_valence_band_top_eV": {"+1": -0.22, "0": 2.18, "-1": 3.47}, "formation_energy_with_fermi_level_in_mid_gap_eV": 1.07, "growth_for_these_energies": {"favours_the_defect": "most", "chemical_potentials_from_elements_at_0_K_eV": {"F": -3.89, "Te": -1.14}, "in_equilibrium_with": ["the phases into which the crystal would decompose, in its place", "elemental Zn", "solid ZnTe from the Materials Project", "solid ZnF₂ from the Materials Project"]}}, "structure": {"cell": {"a": 6.892, "b": 11.947, "c": 6.883, "beta": 109.35}, "sites": [["Zn", "4a", 0, 0.0813, 0], ["Zn", "4a", 0.0364, 0.2355, 0.5024], ["Zn", "4a", 0.0448, 0.3992, 0.0326], ["Te", "4a", 0.4021, 0.0859, 0.1348], ["S", "4a", 0.4005, 0.2568, 0.6369], ["S", "4a", 0.4021, 0.4171, 0.1359]], "relaxed_in": "r²SCAN", "starting_structure": "a calculated one from the Alexandria database"}, "ground_state": {"method": "r²SCAN", "program": "our DFT code", "energy_above_hull_meV_per_atom": 42, "magnetic_order": "none"}, "notes_on_the_results": {"notes": ["Aligned by the mean electrostatic potential, HSE06's valence-band top lies 0.33 eV below r²SCAN's, and its conduction-band bottom 0.19 eV above r²SCAN's, whose gap is 2.05 eV with the supercell's settings. These values leave out spin–orbit coupling, which narrows the ground state's gap by 0.10 eV. Unless it is said below, a deep level stays put while those edges move, so its depth changes by that edge's shift.", "The level (+1/−1) takes more than one electron at once (negative U), and there the charge 0 lies 0.56 eV higher.", "At a charge of +1, it has 2 Zn at 2.00 Å, where Te had 4 Zn at 2.59 to 2.63 Å (of which 2 Zn are now 3.56 to 3.61 Å away), and lies 0.8 Å off the site. At a charge of −1, it has 2 Zn at 2.01 Å, where Te had 4 Zn at 2.59 to 2.63 Å (of which 2 Zn are now 2.95 to 3.18 Å away), and lies 1.2 Å off the site, and 2 Zn atoms have moved 0.8 to 0.9 Å off their sites.", "These energies put the crystal 42 meV per atom above its competing phases of other formulas, so it is taken as level with them, which narrows the chemical potentials' range or fixes them.", "F₂ is taken as no richer than at 1000 K and 1 bar, and all else is at 0 K. With the Fermi level less than 0.22 eV above the valence-band top its energy is below zero, so it would form until it had pushed the Fermi level back.", "Only the nearest neighbours are listed, so longer bonds may be left out. HSE06 often makes so wide a gap too narrow, by a few tenths of an eV or, in the widest, by over 2 eV, so levels may lie further from one edge or both than is given, and one just inside the true gap may be missed. The edges' error also passes into the formation energies of charged states, and of those with a shallow or localised carrier."], "on_the_method": {"known_error": "Twenty donors' levels were 0.15 eV from measured ones on average, but the seven deeper than 0.1 eV were 0.4 off and the worst 1.4; formation energies were 0.5 eV off for Schottky and Frenkel pairs, nearly all in halides, and a like calculation of neutral oxygen vacancies was 0.8 eV off."}}, "run_times": {"this_property": ["Our DFT code, r²SCAN single point (12 atoms, 36 k-points): 11 s on 4 vCPUs (Intel Xeon 6975P-C).", "Our DFT code, HSE06 single point (12 atoms, 36 k-points): 83 s on 16 vCPUs (Intel Xeon).", "Our DFT code, r²SCAN single point with band energies (12 atoms, 80 k-points, bands at 4 k-points): 13 s on 4 vCPUs (Intel Xeon 6975P-C).", "Our DFT code, r²SCAN DFPT Γ-point phonons, permittivity and Born charges with their ground state (12 atoms, 4×4×4 k-mesh, further k-points of its own for the field's response): 1.8 min on 16 vCPUs (AMD EPYC).", "pydefect, finite-size charge corrections, 10 runs: 2 to 3 s each on 4 vCPUs (AMD EPYC), summing to 22 s.", "Its runs, timed or not, include those on the perfect crystal, and any on an element, but not those behind its hull of competing phases."]}}